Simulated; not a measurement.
{"material": "amorphous Si₀.₇Zr₀.₃O₂ on GaN", "family": "amorphous insulators on GaN and silicon carbide", "design": {"channel": "GaN", "host": "Si", "guest": "Zr", "share": 0.3, "nitrogen": 0}, "what": "one periodic stack of amorphous Si₀.₇Zr₀.₃O₂ and GaN(0001), with two interfaces", "formula": "Ga120Zr12H18N120O89Si28", "method": "Quenched from the melt with the learned potential PET-MAD, and partly relaxed in r²SCAN with the channel's inner planes held. The barriers use this stack's line-up, HSE06 edges for the channel, and dielectric-dependent PBE0 edges for the vibrating glass. The channel is two mirrored halves, whose backs are capped with hydrogen and face each other across a gap.", "check_against_measurements": {"summary": "Barriers for holes were compared with 18 photoemission values from three groups, mostly of simple oxides on GaN. A change of insulator within one group's values was 0.63 eV off, against 1.03 eV for predicting no change, but among the metal oxides alone it was hardly better than predicting no change. Barriers for electrons failed the same check (1.6 eV off, no better than no change), and oxynitrides, the interface's own dipole and the other properties are unchecked.", "properties": {"barrier for holes": {"bar": "missed, with an error in a change of 0.63 eV, where 0.5 was allowed and predicting no change gives 1.03", "least_change_taken_as_resolved": "0.65 eV"}}, "failed": {"barrier for electrons": "an error in a change of 1.63 eV, against a bar of 0.50 and 1.60 for predicting no change"}}, "known_limit": "Against 12 measured cases on GaN and SiC, ten of this method's conduction edges were within about 0.8 eV, as often high as low. MgO's was about 3 eV too low, and that of an oxide of Al and Ti 1.5 eV too high. So a change in the barrier for electrons between insulators was no better than predicting none.", "caveats": ["By our own rule, a cell is partly crystallised if its cations' strongest Bragg peak is over half a perfect crystal's. Glassy ones have 0.15 to 0.4 of it, and some lie between.", "The hybrid's gaps of these glasses can miss those of real films by about 2 eV either way. Silica's is 9.9 eV against a measured 8.9 (Afanas'ev and Stesmans, 2000), and MgO's barriers on GaN are 2.3 eV for holes and 0.1 for electrons, against a measured 1.2 and 2.8 (Supardan and colleagues, 2019)."], "against_photoemission": "This very pair wasn't compared. In the check's SiO₂ on GaN, the barrier for holes is within 0.1 eV of the median of 2 series of measurements (whose values span 1.2 eV). This design may miss by another amount.", "quench_ps": 13.8, "partly_crystallised": false, "strongest_bragg_peak_of_the_cations": 0.229, "barriers_ev": {"electrons": 2.565, "holes": 2.473}, "r2scan_gap_at_one_k_point_ev": 2.215, "largest_force_left_ev_angstrom": 0.068, "structure_from_learned_potential": {"lattice_angstrom": [[9.567, 5.524, 0.0], [-9.567, 5.524, 0.0], [0.0, 0.0, 48.495]], "sites_fractional": [["Ga", 0.995, 0.5047, 0.5826], ["Ga", 0.1708, 0.8382, 0.5798], ["Ga", 0.9968, 0.9979, 0.5781], ["Ga", 0.1671, 0.3371, 0.5798], ["Ga", 0.3286, 0.6626, 0.5797], ["Ga", 0.3322, 0.1698, 0.5765], ["Ga", 0.5049, 0.5017, 0.5813], ["Ga", 0.6617, 0.8323, 0.5774], ["Ga", 0.4955, 0.9996, 0.5752], ["Ga", 0.6654, 0.3339, 0.5791], ["Ga", 0.8324, 0.6688, 0.5773], ["Ga", 0.8312, 0.1654, 0.5766], ["N", 0.1626, 0.6665, 0.5669], ["N", 0.332, 0.0021, 0.5635], ["N", 0.1623, 0.1681, 0.5656], ["N", 0.3365, 0.4983, 0.5663], ["N", 0.4935, 0.8309, 0.5655], ["N", 0.5017, 0.3368, 0.5656], ["N", 0.6634, 0.6663, 0.5648], ["N", 0.8309, 0.9988, 0.5645], ["N", 0.6645, 0.1668, 0.5642], ["N", 0.831, 0.5001, 0.5659], ["N", 0.0039, 0.8357, 0.5654], ["N", 0.9991, 0.3386, 0.5671], ["Ga", 0.1656, 0.6664, 0.5262], ["Ga", 0.3324, 0.9997, 0.5242], ["Ga", 0.1657, 0.1671, 0.5253], ["Ga", 0.3345, 0.4995, 0.5259], ["Ga", 0.4987, 0.8322, 0.525], ["Ga", 0.501, 0.3348, 0.5254], ["Ga", 0.6654, 0.6656, 0.5251], ["Ga", 0.8331, 0.9995, 0.5247], ["Ga", 0.6665, 0.1673, 0.5245], ["Ga", 0.8336, 0.4997, 0.5256], ["Ga", 0.0013, 0.8339, 0.5252], ["Ga", 0.0007, 0.3354, 0.526], ["N", 0.0, 0.5, 0.5118], ["N", 0.1667, 0.8333, 0.5118], ["N", 0.0, 0.0, 0.5118], ["N", 0.1667, 0.3333, 0.5118], ["N", 0.3333, 0.6667, 0.5118], ["N", 0.3333, 0.1667, 0.5118], ["N", 0.5, 0.5, 0.5118], ["N", 0.6667, 0.8333, 0.5118], ["N", 0.5, 0.0, 0.5118], ["N", 0.6667, 0.3333, 0.5118], ["N", 0.8333, 0.6667, 0.5118], ["N", 0.8333, 0.1667, 0.5118], ["Ga", 0.0, 0.5, 0.4715], ["Ga", 0.1667, 0.8333, 0.4715], ["Ga", 0.0, 0.0, 0.4715], ["Ga", 0.1667, 0.3333, 0.4715], ["Ga", 0.3333, 0.6667, 0.4715], ["Ga", 0.3333, 0.1667, 0.4715], ["Ga", 0.5, 0.5, 0.4715], ["Ga", 0.6667, 0.8333, 0.4715], ["Ga", 0.5, 0.0, 0.4715], ["Ga", 0.6667, 0.3333, 0.4715], ["Ga", 0.8333, 0.6667, 0.4715], ["Ga", 0.8333, 0.1667, 0.4715], ["N", 0.1667, 0.6667, 0.4583], ["N", 0.3333, 1.0, 0.4583], ["N", 0.1667, 0.1667, 0.4583], ["N", 0.3333, 0.5, 0.4583], ["N", 0.5, 0.8333, 0.4583], ["N", 0.5, 0.3333, 0.4583], ["N", 0.6667, 0.6667, 0.4583], ["N", 0.8333, 1.0, 0.4583], ["N", 0.6667, 0.1667, 0.4583], ["N", 0.8333, 0.5, 0.4583], ["N", 0.0, 0.8333, 0.4583], ["N", 1.0, 0.3333, 0.4583], ["Ga", 0.1667, 0.6667, 0.4179], ["Ga", 0.3333, 1.0, 0.4179], ["Ga", 0.1667, 0.1667, 0.4179], ["Ga", 0.3333, 0.5, 0.4179], ["Ga", 0.5, 0.8333, 0.4179], ["Ga", 0.5, 0.3333, 0.4179], ["Ga", 0.6667, 0.6667, 0.4179], ["Ga", 0.8333, 1.0, 0.4179], ["Ga", 0.6667, 0.1667, 0.4179], ["Ga", 0.8333, 0.5, 0.4179], ["Ga", 0.0, 0.8333, 0.4179], ["Ga", 1.0, 0.3333, 0.4179], ["N", 0.0, 0.5, 0.4047], ["N", 0.1667, 0.8333, 0.4047], ["N", 0.0, 0.0, 0.4047], ["N", 0.1667, 0.3333, 0.4047], ["N", 0.3333, 0.6667, 0.4047], ["N", 0.3333, 0.1667, 0.4047], ["N", 0.5, 0.5, 0.4047], ["N", 0.6667, 0.8333, 0.4047], ["N", 0.5, 0.0, 0.4047], ["N", 0.6667, 0.3333, 0.4047], ["N", 0.8333, 0.6667, 0.4047], ["N", 0.8333, 0.1667, 0.4047], ["Ga", 0.0, 0.5, 0.3643], ["Ga", 0.1667, 0.8333, 0.3643], ["Ga", 0.0, 0.0, 0.3643], ["Ga", 0.1667, 0.3333, 0.3643], ["Ga", 0.3333, 0.6667, 0.3643], ["Ga", 0.3333, 0.1667, 0.3643], ["Ga", 0.5, 0.5, 0.3643], ["Ga", 0.6667, 0.8333, 0.3643], ["Ga", 0.5, 0.0, 0.3643], ["Ga", 0.6667, 0.3333, 0.3643], ["Ga", 0.8333, 0.6667, 0.3643], ["Ga", 0.8333, 0.1667, 0.3643], ["N", 0.1667, 0.6667, 0.3511], ["N", 0.3333, 1.0, 0.3511], ["N", 0.1667, 0.1667, 0.3511], ["N", 0.3333, 0.5, 0.3511], ["N", 0.5, 0.8333, 0.3511], ["N", 0.5, 0.3333, 0.3511], ["N", 0.6667, 0.6667, 0.3511], ["N", 0.8333, 1.0, 0.3511], ["N", 0.6667, 0.1667, 0.3511], ["N", 0.8333, 0.5, 0.3511], ["N", 0.0, 0.8333, 0.3511], ["N", 1.0, 0.3333, 0.3511], ["H", 0.3333, 1.0, 0.3301], ["H", 0.1667, 0.1667, 0.3301], ["H", 0.3333, 0.5, 0.3301], ["H", 0.5, 0.8333, 0.3301], ["H", 0.6667, 0.6667, 0.3301], ["H", 0.6667, 0.1667, 0.3301], ["H", 0.8333, 0.5, 0.3301], ["H", 0.0, 0.8333, 0.3301], ["H", 1.0, 0.3333, 0.3301], ["Ga", 0.0034, 0.4996, 0.998], ["Ga", 0.1657, 0.8334, 0.9987], ["Ga", 0.9978, 0.9965, 0.003], ["Ga", 0.1686, 0.3351, 0.0022], ["Ga", 0.3359, 0.669, 0.0006], ["Ga", 0.3347, 0.1659, 0.0026], ["Ga", 0.4999, 0.4974, 0.0012], ["Ga", 0.6658, 0.835, 0.9999], ["Ga", 0.5031, 0.0038, 0.0005], ["Ga", 0.673, 0.3439, 0.9983], ["Ga", 0.8341, 0.6682, 0.0008], ["Ga", 0.8402, 0.168, 0.0009], ["N", 0.168, 0.6681, 0.0121], ["N", 0.3324, 0.9969, 0.0132], ["N", 0.1639, 0.1649, 0.0146], ["N", 0.3349, 0.5031, 0.0139], ["N", 0.5003, 0.8349, 0.0143], ["N", 0.505, 0.3331, 0.0145], ["N", 0.6668, 0.6672, 0.0126], ["N", 0.8314, 0.9967, 0.0144], ["N", 0.673, 0.1742, 0.0116], ["N", 0.8413, 0.5059, 0.0131], ["N", 0.0001, 0.8317, 0.0142], ["N", 0.0037, 0.3375, 0.0142], ["Ga", 0.1664, 0.6666, 0.0527], ["Ga", 0.3329, 0.9987, 0.0534], ["Ga", 0.1662, 0.1665, 0.0543], ["Ga", 0.3337, 0.5009, 0.0539], ["Ga", 0.5, 0.8334, 0.0538], ["Ga", 0.5016, 0.3335, 0.0539], ["Ga", 0.6668, 0.6671, 0.0533], ["Ga", 0.8325, 0.9993, 0.0541], ["Ga", 0.6677, 0.1685, 0.0527], ["Ga", 0.8349, 0.5005, 0.0532], ["Ga", 0.0002, 0.8325, 0.054], ["Ga", 0.0006, 0.3345, 0.0538], ["N", 0.0, 0.5, 0.0668], ["N", 0.1667, 0.8333, 0.0668], ["N", 0.0, 0.0, 0.0668], ["N", 0.1667, 0.3333, 0.0668], ["N", 0.3333, 0.6667, 0.0668], ["N", 0.3333, 0.1667, 0.0668], ["N", 0.5, 0.5, 0.0668], ["N", 0.6667, 0.8333, 0.0668], ["N", 0.5, 0.0, 0.0668], ["N", 0.6667, 0.3333, 0.0668], ["N", 0.8333, 0.6667, 0.0668], ["N", 0.8333, 0.1667, 0.0668], ["Ga", 0.0, 0.5, 0.1071], ["Ga", 0.1667, 0.8333, 0.1071], ["Ga", 0.0, 0.0, 0.1071], ["Ga", 0.1667, 0.3333, 0.1071], ["Ga", 0.3333, 0.6667, 0.1071], ["Ga", 0.3333, 0.1667, 0.1071], ["Ga", 0.5, 0.5, 0.1071], ["Ga", 0.6667, 0.8333, 0.1071], ["Ga", 0.5, 0.0, 0.1071], ["Ga", 0.6667, 0.3333, 0.1071], ["Ga", 0.8333, 0.6667, 0.1071], ["Ga", 0.8333, 0.1667, 0.1071], ["N", 0.1667, 0.6667, 0.1203], ["N", 0.3333, 1.0, 0.1203], ["N", 0.1667, 0.1667, 0.1203], ["N", 0.3333, 0.5, 0.1203], ["N", 0.5, 0.8333, 0.1203], ["N", 0.5, 0.3333, 0.1203], ["N", 0.6667, 0.6667, 0.1203], ["N", 0.8333, 1.0, 0.1203], ["N", 0.6667, 0.1667, 0.1203], ["N", 0.8333, 0.5, 0.1203], ["N", 0.0, 0.8333, 0.1203], ["N", 1.0, 0.3333, 0.1203], ["Ga", 0.1667, 0.6667, 0.1607], ["Ga", 0.3333, 1.0, 0.1607], ["Ga", 0.1667, 0.1667, 0.1607], ["Ga", 0.3333, 0.5, 0.1607], ["Ga", 0.5, 0.8333, 0.1607], ["Ga", 0.5, 0.3333, 0.1607], ["Ga", 0.6667, 0.6667, 0.1607], ["Ga", 0.8333, 1.0, 0.1607], ["Ga", 0.6667, 0.1667, 0.1607], ["Ga", 0.8333, 0.5, 0.1607], ["Ga", 0.0, 0.8333, 0.1607], ["Ga", 1.0, 0.3333, 0.1607], ["N", 0.0, 0.5, 0.1739], ["N", 0.1667, 0.8333, 0.1739], ["N", 0.0, 0.0, 0.1739], ["N", 0.1667, 0.3333, 0.1739], ["N", 0.3333, 0.6667, 0.1739], ["N", 0.3333, 0.1667, 0.1739], ["N", 0.5, 0.5, 0.1739], ["N", 0.6667, 0.8333, 0.1739], ["N", 0.5, 0.0, 0.1739], ["N", 0.6667, 0.3333, 0.1739], ["N", 0.8333, 0.6667, 0.1739], ["N", 0.8333, 0.1667, 0.1739], ["Ga", 0.0, 0.5, 0.2142], ["Ga", 0.1667, 0.8333, 0.2142], ["Ga", 0.0, 0.0, 0.2142], ["Ga", 0.1667, 0.3333, 0.2142], ["Ga", 0.3333, 0.6667, 0.2142], ["Ga", 0.3333, 0.1667, 0.2142], ["Ga", 0.5, 0.5, 0.2142], ["Ga", 0.6667, 0.8333, 0.2142], ["Ga", 0.5, 0.0, 0.2142], ["Ga", 0.6667, 0.3333, 0.2142], ["Ga", 0.8333, 0.6667, 0.2142], ["Ga", 0.8333, 0.1667, 0.2142], ["N", 0.1667, 0.6667, 0.2274], ["N", 0.3333, 1.0, 0.2274], ["N", 0.1667, 0.1667, 0.2274], ["N", 0.3333, 0.5, 0.2274], ["N", 0.5, 0.8333, 0.2274], ["N", 0.5, 0.3333, 0.2274], ["N", 0.6667, 0.6667, 0.2274], ["N", 0.8333, 1.0, 0.2274], ["N", 0.6667, 0.1667, 0.2274], ["N", 0.8333, 0.5, 0.2274], ["N", 0.0, 0.8333, 0.2274], ["N", 1.0, 0.3333, 0.2274], ["H", 0.3333, 1.0, 0.2485], ["H", 0.1667, 0.1667, 0.2485], ["H", 0.3333, 0.5, 0.2485], ["H", 0.5, 0.8333, 0.2485], ["H", 0.6667, 0.6667, 0.2485], ["H", 0.6667, 0.1667, 0.2485], ["H", 0.8333, 0.5, 0.2485], ["H", 0.0, 0.8333, 0.2485], ["H", 1.0, 0.3333, 0.2485], ["Si", 0.5721, 0.399, 0.8363], ["O", 0.727, 0.3414, 0.7283], ["O", 0.3061, 0.6213, 0.6159], ["Si", 0.9951, 0.8307, 0.9482], ["O", 0.5, 0.0327, 0.6154], ["O", 0.378, 0.32, 0.7199], ["O", 0.1697, 0.2351, 0.8278], ["O", 0.7983, 0.1743, 0.6998], ["O", 0.0149, 0.9317, 0.8159], ["Zr", 0.1365, 0.9978, 0.7843], ["O", 0.647, 0.8491, 0.9627], ["O", 0.6985, 0.2121, 0.7766], ["Zr", 0.8436, 0.6622, 0.6895], ["Si", 0.9612, 0.502, 0.8021], ["Zr", 0.8744, 0.7271, 0.8228], ["Si", 0.0457, 0.1632, 0.8505], ["O", 0.8391, 0.6954, 0.96], ["O", 0.9683, 0.5168, 0.6201], ["O", 0.1069, 0.5196, 0.7924], ["Si", 0.0169, 0.518, 0.9297], ["Si", 0.4474, 0.7863, 0.6932], ["O", 0.7138, 0.4125, 0.963], ["Zr", 0.038, 0.1646, 0.6424], ["O", 0.6568, 0.8935, 0.8562], ["O", 0.3233, 0.414, 0.8658], ["O", 0.8471, 0.7967, 0.8644], ["O", 0.223, 0.0113, 0.7108], ["O", 0.0207, 0.4745, 0.9613], ["O", 0.6642, 0.1316, 0.6584], ["O", 0.9134, 0.5818, 0.9264], ["O", 0.944, 0.8645, 0.6985], ["O", 0.8928, 0.0801, 0.8361], ["O", 0.5407, 0.4979, 0.619], ["Si", 0.3488, 0.3217, 0.9528], ["O", 0.0453, 0.2936, 0.8662], ["O", 0.1557, 0.3303, 0.6183], ["O", 0.5378, 0.3638, 0.8679], ["O", 0.3656, 0.703, 0.9622], ["O", 0.8339, 0.7009, 0.6136], ["Si", 0.7703, 0.5735, 0.7612], ["O", 0.862, 0.4836, 0.7722], ["O", 0.0091, 0.8766, 0.9155], ["O", 0.162, 0.135, 0.6654], ["O", 0.4614, 0.8147, 0.9199], ["O", 0.4773, 0.4626, 0.9647], ["O", 0.8513, 0.4681, 0.6746], ["O", 0.8377, 0.0149, 0.6616], ["Si", 0.704, 0.2337, 0.8099], ["O", 0.8669, 0.3524, 0.8166], ["Zr", 0.4011, 0.3703, 0.7575], ["Si", 0.7467, 0.0578, 0.8488], ["O", 0.6747, 0.632, 0.6654], ["Si", 0.6947, 0.7989, 0.876], ["O", 0.3357, 0.1571, 0.6137], ["O", 0.1995, 0.8592, 0.7853], ["O", 0.826, 0.6991, 0.7825], ["O", 0.4084, 0.6788, 0.669], ["O", 0.2064, 0.6784, 0.7459], ["Zr", 0.3491, 0.2182, 0.6813], ["O", 0.1757, 0.631, 0.9204], ["O", 0.6722, 0.3026, 0.6168], ["O", 0.0319, 0.9344, 0.7499], ["Zr", 0.249, 0.516, 0.649], ["Zr", 0.0169, 0.2782, 0.7103], ["O", 0.2032, 0.327, 0.9641], ["O", 0.3146, 0.5212, 0.7637], ["Si", 0.8049, 0.3235, 0.7543], ["O", 0.664, 0.0901, 0.8253], ["O", 0.0496, 0.3105, 0.6697], ["O", 0.1188, 0.8151, 0.9617], ["Si", 0.9864, 0.5698, 0.6514], ["Zr", 0.4652, 0.4548, 0.8958], ["Si", 0.9408, 0.9148, 0.8892], ["Si", 0.3296, 0.6558, 0.927], ["O", 0.353, 0.8617, 0.6963], ["O", 0.1903, 0.4625, 0.7159], ["O", 0.6487, 0.5214, 0.9194], ["O", 0.9674, 0.9933, 0.6164], ["O", 0.2245, 0.8776, 0.6164], ["O", 0.9961, 0.9675, 0.9634], ["O", 0.6033, 0.2884, 0.8199], ["Si", 0.7304, 0.0481, 0.6771], ["O", 0.3213, 0.2867, 0.9208], ["O", 0.5076, 0.9899, 0.9632], ["O", 0.4859, 0.1423, 0.7059], ["O", 0.3594, 0.7515, 0.7881], ["O", 0.3809, 0.4181, 0.6632], ["O", 0.0585, 0.1286, 0.7173], ["Si", 0.2896, 0.8159, 0.7664], ["O", 0.9372, 0.3113, 0.7466], ["O", 0.9593, 0.1633, 0.9111], ["O", 0.6054, 0.4655, 0.7645], ["O", 0.6531, 0.8246, 0.6151], ["Si", 0.2739, 0.5824, 0.7924], ["O", 0.6983, 0.5568, 0.8318], ["Si", 0.9304, 0.2587, 0.8901], ["O", 0.7936, 0.1431, 0.6143], ["Si", 0.3605, 0.9876, 0.7144], ["O", 0.3561, 0.5353, 0.919], ["O", 0.911, 0.1663, 0.9672], ["O", 0.6096, 0.9104, 0.6912], ["Si", 0.5151, 0.8587, 0.9516], ["O", 0.9508, 0.3903, 0.9075], ["O", 0.3676, 0.0659, 0.6593], ["Si", 0.5413, 0.482, 0.6516], ["Zr", 0.6824, 0.2861, 0.6896], ["O", 0.1237, 0.58, 0.6644], ["O", 0.4325, 0.7045, 0.7227], ["O", 0.7786, 0.1613, 0.8754], ["Si", 0.343, 0.0279, 0.6274], ["O", 0.5683, 0.6516, 0.8797], ["O", 0.8138, 0.614, 0.7297], ["O", 0.5674, 0.3621, 0.6685], ["O", 0.9832, 0.63, 0.8205], ["Si", 0.6629, 0.1583, 0.6245], ["Si", 0.3098, 0.3897, 0.834], ["Si", 0.7612, 0.5353, 0.9406], ["O", 0.4376, 0.3845, 0.8185], ["Si", 0.2818, 0.5923, 0.7349], ["O", 0.3097, 0.5214, 0.8184], ["Si", 0.061, 0.9829, 0.7182], ["Zr", 0.0429, 0.1571, 0.9446], ["O", 0.0549, 0.0538, 0.8729], ["Zr", 0.7954, 0.8189, 0.6353], ["O", 0.3246, 0.1765, 0.9659], ["O", 0.3799, 0.9507, 0.7464], ["O", 0.9802, 0.7111, 0.6594], ["O", 0.7943, 0.899, 0.9012], ["O", 0.2839, 0.1936, 0.7752]]}, "structure_after_r2scan": {"lattice_angstrom": [[9.567, 5.524, 0.0], [-9.567, 5.524, 0.0], [0.0, 0.0, 48.495]], "sites_fractional": [["Ga", 0.9973, 0.5042, 0.582], ["Ga", 0.1722, 0.8375, 0.5797], ["Ga", 0.9986, 0.9977, 0.5775], ["Ga", 0.1694, 0.337, 0.5793], ["Ga", 0.33, 0.6619, 0.5794], ["Ga", 0.3334, 0.1687, 0.5764], ["Ga", 0.5065, 0.501, 0.581], ["Ga", 0.6637, 0.8319, 0.5773], ["Ga", 0.497, 0.9994, 0.5749], ["Ga", 0.6668, 0.3333, 0.579], ["Ga", 0.834, 0.6685, 0.5771], ["Ga", 0.8326, 0.1649, 0.5761], ["N", 0.1644, 0.6664, 0.5666], ["N", 0.3333, 0.0014, 0.5634], ["N", 0.1642, 0.1679, 0.5654], ["N", 0.3386, 0.4985, 0.5661], ["N", 0.4954, 0.8307, 0.5655], ["N", 0.503, 0.336, 0.5656], ["N", 0.6648, 0.6658, 0.5647], ["N", 0.8323, 0.9983, 0.5642], ["N", 0.6657, 0.1666, 0.5639], ["N", 0.8323, 0.4994, 0.5659], ["N", 0.0055, 0.8353, 0.5652], ["N", 0.0008, 0.3381, 0.5669], ["Ga", 0.1658, 0.6665, 0.5261], ["Ga", 0.3325, 0.9996, 0.5241], ["Ga", 0.166, 0.1671, 0.5251], ["Ga", 0.3349, 0.4996, 0.5258], ["Ga", 0.499, 0.8321, 0.5249], ["Ga", 0.5012, 0.3348, 0.5254], ["Ga", 0.6657, 0.6656, 0.525], ["Ga", 0.8332, 0.9995, 0.5245], ["Ga", 0.6665, 0.1674, 0.5243], ["Ga", 0.8337, 0.4996, 0.5256], ["Ga", 0.0015, 0.8338, 0.5251], ["Ga", 0.001, 0.3354, 0.5258], ["N", 0.0, 0.5, 0.5118], ["N", 0.1667, 0.8333, 0.5118], ["N", 0.0, 0.0, 0.5118], ["N", 0.1667, 0.3333, 0.5118], ["N", 0.3333, 0.6667, 0.5118], ["N", 0.3333, 0.1667, 0.5118], ["N", 0.5, 0.5, 0.5118], ["N", 0.6667, 0.8333, 0.5118], ["N", 0.5, 0.0, 0.5118], ["N", 0.6667, 0.3333, 0.5118], ["N", 0.8333, 0.6667, 0.5118], ["N", 0.8333, 0.1667, 0.5118], ["Ga", 0.0, 0.5, 0.4715], ["Ga", 0.1667, 0.8333, 0.4715], ["Ga", 0.0, 0.0, 0.4715], ["Ga", 0.1667, 0.3333, 0.4715], ["Ga", 0.3333, 0.6667, 0.4715], ["Ga", 0.3333, 0.1667, 0.4715], ["Ga", 0.5, 0.5, 0.4715], ["Ga", 0.6667, 0.8333, 0.4715], ["Ga", 0.5, 0.0, 0.4715], ["Ga", 0.6667, 0.3333, 0.4715], ["Ga", 0.8333, 0.6667, 0.4715], ["Ga", 0.8333, 0.1667, 0.4715], ["N", 0.1667, 0.6667, 0.4583], ["N", 0.3333, 1.0, 0.4583], ["N", 0.1667, 0.1667, 0.4583], ["N", 0.3333, 0.5, 0.4583], ["N", 0.5, 0.8333, 0.4583], ["N", 0.5, 0.3333, 0.4583], ["N", 0.6667, 0.6667, 0.4583], ["N", 0.8333, 1.0, 0.4583], ["N", 0.6667, 0.1667, 0.4583], ["N", 0.8333, 0.5, 0.4583], ["N", 0.0, 0.8333, 0.4583], ["N", 1.0, 0.3333, 0.4583], ["Ga", 0.1667, 0.6667, 0.4179], ["Ga", 0.3333, 1.0, 0.4179], ["Ga", 0.1667, 0.1667, 0.4179], ["Ga", 0.3333, 0.5, 0.4179], ["Ga", 0.5, 0.8333, 0.4179], ["Ga", 0.5, 0.3333, 0.4179], ["Ga", 0.6667, 0.6667, 0.4179], ["Ga", 0.8333, 1.0, 0.4179], ["Ga", 0.6667, 0.1667, 0.4179], ["Ga", 0.8333, 0.5, 0.4179], ["Ga", 0.0, 0.8333, 0.4179], ["Ga", 1.0, 0.3333, 0.4179], ["N", 0.0, 0.5, 0.4047], ["N", 0.1667, 0.8333, 0.4047], ["N", 0.0, 0.0, 0.4047], ["N", 0.1667, 0.3333, 0.4047], ["N", 0.3333, 0.6667, 0.4047], ["N", 0.3333, 0.1667, 0.4047], ["N", 0.5, 0.5, 0.4047], ["N", 0.6667, 0.8333, 0.4047], ["N", 0.5, 0.0, 0.4047], ["N", 0.6667, 0.3333, 0.4047], ["N", 0.8333, 0.6667, 0.4047], ["N", 0.8333, 0.1667, 0.4047], ["Ga", 0.0, 0.5, 0.3643], ["Ga", 0.1667, 0.8333, 0.3643], ["Ga", 0.0, 0.0, 0.3643], ["Ga", 0.1667, 0.3333, 0.3643], ["Ga", 0.3333, 0.6667, 0.3643], ["Ga", 0.3333, 0.1667, 0.3643], ["Ga", 0.5, 0.5, 0.3643], ["Ga", 0.6667, 0.8333, 0.3643], ["Ga", 0.5, 0.0, 0.3643], ["Ga", 0.6667, 0.3333, 0.3643], ["Ga", 0.8333, 0.6667, 0.3643], ["Ga", 0.8333, 0.1667, 0.3643], ["N", 0.1667, 0.6667, 0.3511], ["N", 0.3333, 1.0, 0.3511], ["N", 0.1667, 0.1667, 0.3511], ["N", 0.3333, 0.5, 0.3511], ["N", 0.5, 0.8333, 0.3511], ["N", 0.5, 0.3333, 0.3511], ["N", 0.6667, 0.6667, 0.3511], ["N", 0.8333, 1.0, 0.3511], ["N", 0.6667, 0.1667, 0.3511], ["N", 0.8333, 0.5, 0.3511], ["N", 0.0, 0.8333, 0.3511], ["N", 1.0, 0.3333, 0.3511], ["H", 0.3333, 1.0, 0.3301], ["H", 0.1667, 0.1667, 0.3301], ["H", 0.3333, 0.5, 0.3301], ["H", 0.5, 0.8333, 0.3301], ["H", 0.6667, 0.6667, 0.3301], ["H", 0.6667, 0.1667, 0.3301], ["H", 0.8333, 0.5, 0.3301], ["H", 0.0, 0.8333, 0.3301], ["H", 1.0, 0.3333, 0.3301], ["Ga", 0.0027, 0.4977, 0.9978], ["Ga", 0.1643, 0.833, 0.9985], ["Ga", 0.9988, 0.9959, 0.0037], ["Ga", 0.1688, 0.3325, 0.0014], ["Ga", 0.3344, 0.6676, 0.0003], ["Ga", 0.3348, 0.165, 0.002], ["Ga", 0.4962, 0.4947, 1.0], ["Ga", 0.6649, 0.8344, 0.9995], ["Ga", 0.5, 0.0019, 0.0003], ["Ga", 0.6709, 0.3436, 0.9983], ["Ga", 0.8324, 0.6662, 0.0005], ["Ga", 0.8317, 0.1674, 0.0016], ["N", 0.1668, 0.6673, 0.0117], ["N", 0.3305, 0.9956, 0.0131], ["N", 0.1647, 0.1643, 0.0146], ["N", 0.3318, 0.501, 0.0135], ["N", 0.4995, 0.8334, 0.0141], ["N", 0.5035, 0.3334, 0.0142], ["N", 0.6646, 0.6652, 0.0119], ["N", 0.8317, 0.9983, 0.0138], ["N", 0.6666, 0.173, 0.0122], ["N", 0.841, 0.5047, 0.0129], ["N", 0.9982, 0.8299, 0.0141], ["N", 0.0024, 0.3339, 0.0134], ["Ga", 0.1664, 0.6666, 0.0526], ["Ga", 0.3327, 0.9987, 0.0534], ["Ga", 0.1667, 0.1669, 0.0544], ["Ga", 0.3333, 0.5006, 0.0537], ["Ga", 0.4999, 0.8333, 0.0537], ["Ga", 0.5013, 0.3337, 0.0537], ["Ga", 0.6662, 0.6665, 0.053], ["Ga", 0.8324, 0.9994, 0.0539], ["Ga", 0.6661, 0.1682, 0.0531], ["Ga", 0.8348, 0.5004, 0.0531], ["Ga", 0.0, 0.8321, 0.0541], ["Ga", 0.0008, 0.3342, 0.0535], ["N", 0.0, 0.5, 0.0668], ["N", 0.1667, 0.8333, 0.0668], ["N", 0.0, 0.0, 0.0668], ["N", 0.1667, 0.3333, 0.0668], ["N", 0.3333, 0.6667, 0.0668], ["N", 0.3333, 0.1667, 0.0668], ["N", 0.5, 0.5, 0.0668], ["N", 0.6667, 0.8333, 0.0668], ["N", 0.5, 0.0, 0.0668], ["N", 0.6667, 0.3333, 0.0668], ["N", 0.8333, 0.6667, 0.0668], ["N", 0.8333, 0.1667, 0.0668], ["Ga", 0.0, 0.5, 0.1071], ["Ga", 0.1667, 0.8333, 0.1071], ["Ga", 0.0, 0.0, 0.1071], ["Ga", 0.1667, 0.3333, 0.1071], ["Ga", 0.3333, 0.6667, 0.1071], ["Ga", 0.3333, 0.1667, 0.1071], ["Ga", 0.5, 0.5, 0.1071], ["Ga", 0.6667, 0.8333, 0.1071], ["Ga", 0.5, 0.0, 0.1071], ["Ga", 0.6667, 0.3333, 0.1071], ["Ga", 0.8333, 0.6667, 0.1071], ["Ga", 0.8333, 0.1667, 0.1071], ["N", 0.1667, 0.6667, 0.1203], ["N", 0.3333, 1.0, 0.1203], ["N", 0.1667, 0.1667, 0.1203], ["N", 0.3333, 0.5, 0.1203], ["N", 0.5, 0.8333, 0.1203], ["N", 0.5, 0.3333, 0.1203], ["N", 0.6667, 0.6667, 0.1203], ["N", 0.8333, 1.0, 0.1203], ["N", 0.6667, 0.1667, 0.1203], ["N", 0.8333, 0.5, 0.1203], ["N", 0.0, 0.8333, 0.1203], ["N", 1.0, 0.3333, 0.1203], ["Ga", 0.1667, 0.6667, 0.1607], ["Ga", 0.3333, 1.0, 0.1607], ["Ga", 0.1667, 0.1667, 0.1607], ["Ga", 0.3333, 0.5, 0.1607], ["Ga", 0.5, 0.8333, 0.1607], ["Ga", 0.5, 0.3333, 0.1607], ["Ga", 0.6667, 0.6667, 0.1607], ["Ga", 0.8333, 1.0, 0.1607], ["Ga", 0.6667, 0.1667, 0.1607], ["Ga", 0.8333, 0.5, 0.1607], ["Ga", 0.0, 0.8333, 0.1607], ["Ga", 1.0, 0.3333, 0.1607], ["N", 0.0, 0.5, 0.1739], ["N", 0.1667, 0.8333, 0.1739], ["N", 0.0, 0.0, 0.1739], ["N", 0.1667, 0.3333, 0.1739], ["N", 0.3333, 0.6667, 0.1739], ["N", 0.3333, 0.1667, 0.1739], ["N", 0.5, 0.5, 0.1739], ["N", 0.6667, 0.8333, 0.1739], ["N", 0.5, 0.0, 0.1739], ["N", 0.6667, 0.3333, 0.1739], ["N", 0.8333, 0.6667, 0.1739], ["N", 0.8333, 0.1667, 0.1739], ["Ga", 0.0, 0.5, 0.2142], ["Ga", 0.1667, 0.8333, 0.2142], ["Ga", 0.0, 0.0, 0.2142], ["Ga", 0.1667, 0.3333, 0.2142], ["Ga", 0.3333, 0.6667, 0.2142], ["Ga", 0.3333, 0.1667, 0.2142], ["Ga", 0.5, 0.5, 0.2142], ["Ga", 0.6667, 0.8333, 0.2142], ["Ga", 0.5, 0.0, 0.2142], ["Ga", 0.6667, 0.3333, 0.2142], ["Ga", 0.8333, 0.6667, 0.2142], ["Ga", 0.8333, 0.1667, 0.2142], ["N", 0.1667, 0.6667, 0.2274], ["N", 0.3333, 1.0, 0.2274], ["N", 0.1667, 0.1667, 0.2274], ["N", 0.3333, 0.5, 0.2274], ["N", 0.5, 0.8333, 0.2274], ["N", 0.5, 0.3333, 0.2274], ["N", 0.6667, 0.6667, 0.2274], ["N", 0.8333, 1.0, 0.2274], ["N", 0.6667, 0.1667, 0.2274], ["N", 0.8333, 0.5, 0.2274], ["N", 0.0, 0.8333, 0.2274], ["N", 1.0, 0.3333, 0.2274], ["H", 0.3333, 1.0, 0.2485], ["H", 0.1667, 0.1667, 0.2485], ["H", 0.3333, 0.5, 0.2485], ["H", 0.5, 0.8333, 0.2485], ["H", 0.6667, 0.6667, 0.2485], ["H", 0.6667, 0.1667, 0.2485], ["H", 0.8333, 0.5, 0.2485], ["H", 0.0, 0.8333, 0.2485], ["H", 1.0, 0.3333, 0.2485], ["Si", 0.5818, 0.408, 0.8343], ["O", 0.7402, 0.3439, 0.7272], ["O", 0.3066, 0.6186, 0.6155], ["Si", 0.9939, 0.8378, 0.9482], ["O", 0.5016, 0.0313, 0.615], ["O", 0.3915, 0.3205, 0.7205], ["O", 0.1699, 0.2313, 0.8257], ["O", 0.8089, 0.1753, 0.6987], ["O", 0.025, 0.93, 0.8154], ["Zr", 0.1439, 0.9898, 0.7831], ["O", 0.6466, 0.8479, 0.9621], ["O", 0.7075, 0.2121, 0.7751], ["Zr", 0.8529, 0.663, 0.6891], ["Si", 0.9713, 0.5001, 0.8015], ["Zr", 0.8828, 0.7275, 0.8225], ["Si", 0.0473, 0.1616, 0.8488], ["O", 0.8417, 0.6967, 0.9595], ["O", 0.9748, 0.5154, 0.6196], ["O", 0.1186, 0.5251, 0.791], ["Si", 0.0176, 0.5177, 0.9293], ["Si", 0.4591, 0.7859, 0.6922], ["O", 0.7063, 0.4161, 0.9632], ["Zr", 0.0504, 0.1636, 0.6417], ["O", 0.6587, 0.8959, 0.8552], ["O", 0.3266, 0.4034, 0.8642], ["O", 0.8475, 0.798, 0.864], ["O", 0.2316, 0.0084, 0.7098], ["O", 0.0214, 0.4745, 0.9609], ["O", 0.6687, 0.1285, 0.658], ["O", 0.9079, 0.573, 0.9254], ["O", 0.9526, 0.8666, 0.697], ["O", 0.8938, 0.08, 0.8345], ["O", 0.5443, 0.4973, 0.6188], ["Si", 0.3357, 0.3076, 0.9513], ["O", 0.049, 0.2945, 0.8642], ["O", 0.1636, 0.329, 0.6176], ["O", 0.5542, 0.3763, 0.8662], ["O", 0.3651, 0.6972, 0.9615], ["O", 0.8379, 0.7003, 0.6135], ["Si", 0.7878, 0.5768, 0.7606], ["O", 0.8742, 0.4832, 0.7715], ["O", 0.005, 0.8764, 0.9152], ["O", 0.1734, 0.1337, 0.6647], ["O", 0.4615, 0.8119, 0.9194], ["O", 0.4534, 0.4538, 0.9642], ["O", 0.8577, 0.4665, 0.6735], ["O", 0.8481, 0.0175, 0.6605], ["Si", 0.7153, 0.2373, 0.8084], ["O", 0.8818, 0.3458, 0.8144], ["Zr", 0.4151, 0.3655, 0.7583], ["Si", 0.7491, 0.0595, 0.8476], ["O", 0.6821, 0.6319, 0.6649], ["Si", 0.6947, 0.7997, 0.875], ["O", 0.3364, 0.1543, 0.6135], ["O", 0.1958, 0.8421, 0.7828], ["O", 0.8479, 0.7036, 0.7817], ["O", 0.4187, 0.6798, 0.6677], ["O", 0.2165, 0.673, 0.7434], ["Zr", 0.3584, 0.2192, 0.6815], ["O", 0.1755, 0.6342, 0.9202], ["O", 0.6735, 0.3004, 0.6166], ["O", 0.039, 0.9347, 0.7487], ["Zr", 0.2553, 0.5152, 0.6489], ["Zr", 0.0286, 0.2791, 0.7092], ["O", 0.1792, 0.2992, 0.9625], ["O", 0.3226, 0.5164, 0.7623], ["Si", 0.8169, 0.3247, 0.7533], ["O", 0.6654, 0.0928, 0.8244], ["O", 0.059, 0.31, 0.6686], ["O", 0.1189, 0.8248, 0.9614], ["Si", 0.993, 0.5685, 0.6509], ["Zr", 0.4692, 0.4553, 0.8949], ["Si", 0.941, 0.9179, 0.8887], ["Si", 0.3285, 0.6532, 0.9262], ["O", 0.3655, 0.8621, 0.6952], ["O", 0.2058, 0.4616, 0.7134], ["O", 0.6507, 0.5311, 0.9193], ["O", 0.9727, 0.993, 0.6157], ["O", 0.2265, 0.8766, 0.6163], ["O", 0.9852, 0.9696, 0.9635], ["O", 0.6285, 0.3092, 0.8177], ["Si", 0.7399, 0.0486, 0.6763], ["O", 0.3366, 0.2883, 0.919], ["O", 0.4997, 0.9825, 0.9631], ["O", 0.4954, 0.1415, 0.7055], ["O", 0.3707, 0.7489, 0.7859], ["O", 0.3881, 0.4171, 0.6631], ["O", 0.0731, 0.1311, 0.7157], ["Si", 0.2949, 0.8082, 0.7645], ["O", 0.9501, 0.3135, 0.7455], ["O", 0.966, 0.1618, 0.909], ["O", 0.6223, 0.4705, 0.7635], ["O", 0.6593, 0.8249, 0.615], ["Si", 0.284, 0.5803, 0.7909], ["O", 0.6934, 0.5703, 0.8285], ["Si", 0.9371, 0.2606, 0.8885], ["O", 0.7935, 0.1405, 0.6135], ["Si", 0.37, 0.9862, 0.7135], ["O", 0.3495, 0.5311, 0.9167], ["O", 0.8527, 0.1656, 0.9645], ["O", 0.6217, 0.9087, 0.6902], ["Si", 0.5126, 0.8549, 0.9513], ["O", 0.9595, 0.3894, 0.907], ["O", 0.377, 0.0679, 0.6591], ["Si", 0.5485, 0.4822, 0.6514], ["Zr", 0.691, 0.2856, 0.6889], ["O", 0.1298, 0.5786, 0.6643], ["O", 0.4454, 0.7024, 0.7214], ["O", 0.7843, 0.1651, 0.874], ["Si", 0.3457, 0.0264, 0.6274], ["O", 0.5668, 0.653, 0.8784], ["O", 0.8356, 0.6178, 0.7292], ["O", 0.5748, 0.362, 0.668], ["O", 0.9813, 0.6192, 0.8212], ["Si", 0.6643, 0.1559, 0.6242], ["Si", 0.313, 0.3823, 0.8323], ["Si", 0.7607, 0.5374, 0.9404], ["O", 0.4391, 0.374, 0.8167], ["Si", 0.2947, 0.5884, 0.7333], ["O", 0.3176, 0.5167, 0.8168], ["Si", 0.0705, 0.9829, 0.717], ["Zr", 0.9921, 0.1471, 0.9469], ["O", 0.0552, 0.0525, 0.8713], ["Zr", 0.801, 0.819, 0.6352], ["O", 0.3256, 0.1706, 0.9653], ["O", 0.3864, 0.9466, 0.7455], ["O", 0.9874, 0.7103, 0.6588], ["O", 0.7934, 0.9017, 0.9003], ["O", 0.298, 0.1824, 0.7739]]}, "definitions": "The barrier for holes is the channel's valence edge less the insulator's, and that for electrons is the insulator's conduction edge less the channel's. By our own rule, the glass's valence edge passes over one filled level for every 20 anions, which in oxides usually puts it 0.2 to 0.7 eV under the highest, and with nitrogen can put it further. Its conduction edge passes over up to as many empty levels that are spread over fewer than ten atoms.", "run_times": ["r²SCAN and HSE06 on the channel's crystal (4 atoms): 11 s on 16 vCPUs (Intel Xeon).", "melt, quench and vibrations of the glass with PET-MAD, 6 runs (111 atoms): 1,100 to 2,789 s each on 4 vCPUs (AMD EPYC, Intel Xeon).", "r²SCAN relaxation of the glass in the DFT code, 6 runs (111 atoms): 137 to 367 s each on 16 vCPUs (AMD EPYC, Intel Xeon).", "levels of the glass in the DFT code, once with HSE06 and twice with dielectric-dependent PBE0, 6 runs (111 atoms): 236 to 490 s each on 16 vCPUs (AMD EPYC, Intel Xeon).", "melt and quench of the insulator on the channel with PET-MAD, 10 runs (297 atoms): 1,369 to 2,384 s each on 16 vCPUs (AMD EPYC, Intel Xeon).", "r²SCAN relaxation of the stack in the DFT code, 10 runs (387 atoms): 359 to 660 s each on 16 vCPUs (AMD EPYC, Intel Xeon)."]}